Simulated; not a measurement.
{"formula": "Rb2CuPu3O12", "space_group": "P-1", "property": "magnetic ground state among collinear orders", "method": {"name": "r²SCAN+U (U = 1 eV on Pu)", "program": "dft", "known_error": "Our tests don't give its error for the magnetic order of a compound of Np or Pu, and it can choose the wrong order, or give one to a crystal that really has none."}, "notes": ["The moments are spins alone, and a site's is that within a sphere whose radius is about 0.4 of its atom's shortest bond.", "A label such as Pu3 counts that element's sites, in the structure's order.", "The values with spin–orbit coupling rest on a further run, with no atom moved and the spins started along c. All the others leave it out. A small change in an actinide's spin doesn't show that the coupling matters little.", "The moments on plutonium are the spins alone, without the orbital moment, which opposes the spin and is usually as large or larger. The real moments on plutonium, and their order, may be quite different, or they may vanish.", "With spin–orbit coupling a gap in r²SCAN+U is usually too narrow, so it needn't be nearer the real one than the gap without.", "With a U, an order of the f orbitals can distort a crystal far more than it really does."], "caution": "Some of these results are doubtful; see the notes after them.", "structure": {"cell": {"a": 7.176, "b": 7.189, "c": 7.679, "alpha": 64.78, "beta": 64.27, "gamma": 65.77}, "sites": [["Rb", "2i", 0.4049, 0.3659, 0.3281], ["Cu", "1a", 0, 0, 0], ["Pu", "1b", 0, 0, 0.5], ["Pu", "1c", 0, 0.5, 0], ["Pu", "1d", 0.5, 0, 0], ["O", "2i", 0.0624, 0.6991, 0.0544], ["O", "2i", 0.0688, 0.0974, 0.6394], ["O", "2i", 0.0753, 0.6563, 0.7166], ["O", "2i", 0.3, 0.9582, 0.9319], ["O", "2i", 0.302, 0.9307, 0.3385], ["O", "2i", 0.3401, 0.316, 0.9568]], "relaxed_in": "r²SCAN+U (U = 1 eV on Pu)", "starting_structure": "a calculated one from the Alexandria database"}, "values": {"magnetic_order": "ferrimagnetic", "kind_of_order_is_decided_in_this_method": true, "net_moment_μB_per_formula_unit": 3.0, "magnetisation_T": 0.11, "site_moments_μB": {"Cu": 0.58, "Pu3": 1.98, "Pu1": -0.97, "Pu2": 1.27, "O1": -0.03, "O4": -0.07, "O2": 0.05, "O5": 0.05, "O3": -0.07, "O6": -0.12}, "with_spin_orbit": {"sizes_of_spin_moments_μB": {"Cu": 0.59, "Pu": {"from": 0.93, "to": 1.8}}, "net_spin_moment_μB_per_formula_unit": 2.87}, "without_it_on_the_same_k_points": {"sizes_of_spin_moments_μB": {"Cu": 0.58, "Pu": {"from": 0.97, "to": 1.98}}, "net_spin_moment_μB_per_formula_unit": 3.0}, "list_of_orders": [{"order": "the ground state's order (spins opposed in none of the Cu–Pu2 pairs at 3.59 Å, all of the Cu–Pu1 pairs at 3.84 Å, all of the Pu1–Pu3 pairs at 3.96 Å and all of the Pu1–Pu2 pairs at 3.99 Å)", "energy_meV_per_magnetic_atom": -4.3}, {"order": "spins opposed in none of the Cu–Pu2 pairs at 3.59 Å, half of the Cu–Pu1 pairs at 3.84 Å, half of the Pu1–Pu3 pairs at 3.96 Å and half of the Pu1–Pu2 pairs at 3.99 Å", "energy_meV_per_magnetic_atom": -1.9}, {"order": "parallel spins", "energy_meV_per_magnetic_atom": 0}]}, "ground_state": {"method": "r²SCAN+U", "program": "dft", "energy_above_hull_meV_per_atom": 102}, "notes_on_the_results": {"notes": ["By their coarse meshes of k-points, the list's energies can be several meV off.", "The crystal's relaxation began in space group R-3m with 18 atoms in the primitive cell, and didn't keep that symmetry.", "Spins are parallel out to 3.59 Å, and opposed in all of the Cu–Pu1 pairs at 3.84 Å and in none of the Pu2–Pu3 pairs at 3.90 Å. The pairs that O bridges at over 140° are Cu–O–Pu at 3.59 Å (141 to 142°), all parallel; and Pu–O–Pu at 3.99 Å (141°), all opposed.", "This is the lowest state found from 33 collinear starts. The list's distances and energies, per Cu or Pu atom, are from rougher runs with fewer k-points, on the structure relaxed from parallel spins. With the full k-points, and relaxed only where that promised a gain, this state lies 4.3 meV per Cu or Pu atom below parallel spins. Relaxing this order promised next to no gain, so its structure is the one to which the parallel start relaxed. The list leaves out further states, from +9.9 up.", "The electrons with a U may settle in several states, and this is the lowest that a search found in this cell. The orbitals with a U have less symmetry than the starting structure, and the atoms were free to follow.", "The crystal has moments on Cu, which has no U, and in our tests on such compounds the gap in r²SCAN+U was typically a third of HSE06's."]}}